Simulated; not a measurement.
{"formula": "Mg30ZnNiO32", "space_group": "P4/mmm", "property": "electronic permittivity and Born charges", "method": {"name": "HSE06 perturbation theory, with the ions held, on the structure from r²SCAN+U (U = 2.4 eV on Ni), in its magnetic order", "program": "dft", "known_error": "In our tests of HSE06 on 15 magnetic insulators, beside four in which it gave no value or didn't finish, the electronic permittivity was typically 6% from the measured one, and no crystal's mean error was much over 10%, except in two compounds of Eu, whose values were 20 and 51% too high."}, "notes": ["The indices and the reflectance, at normal incidence, hold well below the gap and above the vibrations, and the polarisability is by Clausius and Mossotti's relation.", "Tensors have x along a and y in the plane of a and b, and a Born tensor is that of the atom at its site's listed position, with a row for each direction of the field. An element's sites are numbered in the structure's order.", "The structure's stability wasn't tested in HSE06.", "The remaining notes are on the crystal's structure and ground state.", "In our tests on oxides of divalent Mn or Ni, the gap in r²SCAN with a U was mostly too narrow, by up to 1.8 eV.", "r²SCAN+U can choose the wrong magnetic order, or give one to a crystal that really has none."], "caution": "The crystal's structure or ground state is in some doubt; see the notes after the results.", "structure": {"cell": {"a": 8.411, "c": 8.411}, "sites": [["Mg", "1a", 0, 0, 0], ["Mg", "1c", 0.5, 0.5, 0], ["Mg", "2e", 0, 0.5, 0.5], ["Mg", "2f", 0, 0.5, 0], ["Mg", "4j", 0.2501, 0.2501, 0], ["Mg", "4k", 0.2505, 0.2505, 0.5], ["Mg", "8s", 0.25, 0, 0.2502], ["Mg", "8t", 0.2505, 0.5, 0.2506], ["Zn", "1b", 0, 0, 0.5], ["Ni", "1d", 0.5, 0.5, 0.5], ["O", "2g", 0, 0, 0.2472], ["O", "2h", 0.5, 0.5, 0.2488], ["O", "4i", 0, 0.5, 0.25], ["O", "4l", 0.2502, 0, 0], ["O", "4m", 0.253, 0, 0.5], ["O", "4n", 0.2502, 0.5, 0], ["O", "4o", 0.249, 0.5, 0.5], ["O", "8r", 0.25, 0.25, 0.2504]], "relaxed_in": "r²SCAN+U (U = 2.4 eV on Ni)", "starting_structure": "a calculated one from the Materials Project"}, "values": {"electronic_permittivity": 3.06, "refractive_index": 1.75, "principal_refractive_indices": [1.749, 1.749, 1.749], "birefringence": 0.0, "reflectance_below_the_gap": 0.074, "electronic_polarisability_Å3_per_formula_unit": 57.8, "electronic_permittivity_tensor": [[3.06, 0, 0], [0, 3.06, 0], [0, 0, 3.06]], "born_charges_e": [{"site": "Mg1", "mean": 2.03, "tensor": [[1.99, 0, 0], [0, 1.99, 0], [0, 0, 2.12]]}, {"site": "Mg2", "mean": 2.06, "tensor": [[1.99, 0, 0], [0, 1.99, 0], [0, 0, 2.19]]}, {"site": "Mg3", "mean": 2.09, "tensor": [[2.18, 0, 0], [0, 2.11, 0], [0, 0, 1.98]]}, {"site": "Mg4", "mean": 1.99, "tensor": [[1.99, 0, 0], [0, 1.99, 0], [0, 0, 2.0]]}, {"site": "Mg5", "mean": 2.0, "tensor": [[1.99, 0, 0], [0, 1.99, 0], [0, 0, 2.02]]}, {"site": "Mg6", "mean": 1.99, "tensor": [[2.01, 0.14, 0], [0.14, 2.01, 0], [0, 0, 1.96]]}, {"site": "Mg7", "mean": 2.0, "tensor": [[2.0, 0, -0.05], [0, 2.0, 0], [-0.05, 0, 2.0]]}, {"site": "Mg8", "mean": 2.0, "tensor": [[2.0, 0, 0.08], [0, 1.99, 0], [0.08, 0, 2.0]]}, {"site": "Zn", "mean": 2.2, "tensor": [[2.2, 0, 0], [0, 2.2, 0], [0, 0, 2.19]]}, {"site": "Ni", "mean": 1.82}, {"site": "O1", "mean": -2.03, "tensor": [[-1.94, 0, 0], [0, -1.94, 0], [0, 0, -2.21]]}, {"site": "O2", "mean": -1.98, "tensor": [[-1.85, 0, 0], [0, -1.85, 0], [0, 0, -2.24]]}, {"site": "O3", "mean": -2.02, "tensor": [[-2.04, 0, 0], [0, -2.02, 0], [0, 0, -2.0]]}, {"site": "O4", "mean": -2.01, "tensor": [[-2.0, 0, 0], [0, -1.99, 0], [0, 0, -2.04]]}, {"site": "O5", "mean": -2.04, "tensor": [[-2.21, 0, 0], [0, -1.99, 0], [0, 0, -1.93]]}, {"site": "O6", "mean": -2.01, "tensor": [[-1.99, 0, 0], [0, -1.99, 0], [0, 0, -2.05]]}, {"site": "O7", "mean": -1.99, "tensor": [[-2.25, 0, 0], [0, -1.88, 0], [0, 0, -1.84]]}, {"site": "O8", "mean": -1.99, "tensor": [[-1.99, -0.03, 0], [-0.03, -1.99, 0], [0, 0, -1.99]]}]}, "ground_state": {"method": "r²SCAN+U", "program": "dft", "energy_above_hull_meV_per_atom": 4, "magnetic_order": "ferromagnetic", "kind_of_order_is_decided_in_this_method": false}, "notes_on_the_results": {"notes": ["The remaining notes are on the crystal's structure and ground state.", "The magnetic order is undecided, since the lowest states are too close to rank with confidence. The spins lie 8.4 Å or more apart and hardly couple, so they would be paramagnetic at all but the lowest temperatures.", "The gap depends on the order: in r²SCAN+U and on the same k-points, another state, with opposed spins and no net moment, has a gap that is 0.07 eV wider."]}, "run_times": {"this_property": ["HSE06 single point (64 atoms, 4 k-points, spin-polarised): 33 s on 16 vCPUs (Intel Xeon).", "HSE06 DFPT permittivity and Born charges with their ground state (64 atoms, 4 k-points, further k-points of its own for the field's response, spin-polarised): 9.3 min on 32 vCPUs (Intel Xeon).", "Together these used 5.1 vCPU-hours."]}}